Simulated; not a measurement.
{"material": "amorphous SiO₂/largely crystalline HfO₂ with an oxide layer of 75% La and 25% Ba", "family": "dipole layers between amorphous silica and largely crystalline hafnia", "design": {"dopant": "La", "codopant": "Ba", "share": 25}, "added_cations_1e14_per_cm2": {"Ba": 1.81, "La": 5.44}, "method": "Learned potentials made this structure. NEP89 quenched the two films, and PET-MAD relaxed them, and then, with every mass set to 25 u, melted the middle of the stack at 5000 K, held it at 3200 K for 4.5 ps, cooled it to 1400 K in 9 ps and then to 100 K, and relaxed it. r²SCAN at 500 eV (PAW, Γ point, dipole correction) then relaxed it for up to 12 steps, towards 0.12 eV/Å. Atoms tagged 0 stayed where the potentials put them, and those tagged 2 moved as one body. The undoped stacks' and crystalline oxides' values were calculated beforehand in the DFT code, with the same PAW files. A threshold shift is the vacuum step of a blank, which is the same stack with a layer of HfO₂, less this stack's.", "check_against_measurements": "This method missed its check: for six elements, differences between mean shifts were 0.32 V off, where 0.25 was allowed and predicting no change gives 0.44. That supports a large change's direction, and not its size. The other quantities are unchecked. No measured shift was compared for Ba.", "limits": "There is no silicon channel, gate metal or fixed charge, and the layer was put at the interface by hand. The potentials have no explicit long-range electrostatics. PET-MAD's energies favour large dipoles more than r²SCAN's do, so it probably exaggerates differences between layers. The slab's free faces can set its gap. The melt's height is fixed by an assumed volume for each oxide, which the added thickness mostly repeats.", "note": "This is one small glass. Its step scatters from glass to glass by 0.6 to 1.2 V, depending on the layer, so only the mean of many is a prediction. A state's shares are as the DFT code divides it among the atoms, and another division would give other shares.", "zero_of_the_shifts": "The blank only adds HfO₂ to HfO₂, which should shift nothing, yet its vacuum step lies 0.26 ± 0.05 V from that of the stack with no layer, for an unknown cause. So the zero of these shifts is unsure by about that much, and those from the blank were mostly more negative than the measured ones.", "threshold_shift_of_all_cells_V": {"mean": -0.888, "standard_error": 0.074, "cells": 128, "mean_from_the_stack_with_no_layer": -0.624}, "r2SCAN": {"vacuum_step_hafnia_less_silica_eV": 1.113, "slab_gap_eV": 2.991, "highest_filled_state_shares": {"O": 0.95, "Si": 0.0, "Hf": 0.03, "La": 0.02, "Ba": 0.0}, "lowest_empty_state_shares": {"O": 0.7, "Si": 0.28, "Hf": 0.0, "La": 0.0, "Ba": 0.01}, "threshold_shift_V": -2.479, "largest_force_left_eV_per_angstrom": 0.079, "dopants": {"Ba": {"effective_coordination_number": 4.69, "oxygen_bond_angstrom": 2.642, "share_of_its_oxygens_on_Si": 0.6, "share_of_its_oxygens_on_Hf": 0.3}, "La": {"effective_coordination_number": 5.28, "oxygen_bond_angstrom": 2.408, "share_of_its_oxygens_on_Si": 0.43, "share_of_its_oxygens_on_Hf": 0.61}}, "Si_O_Si_bridges": 42, "oxygens_on_one_Si": 11, "O_O_bonds": 0}, "structure_from_the_learned_potentials": {"cell_angstrom": [10.5, 10.5, 30.0], "elements": "O O O O O Si Si O Si Si Si Si O O O O O O Si O O O Si O Si Si O Si Si O O O O O O Si O O O O Si O O O O Si Si Si O O O Si Si Si O O O O O O O Si O O O Si O O Si Si O O Hf O O O Hf Hf O O O O Hf O O Hf O O Hf O Hf O O O Hf O O O O O Hf Hf O O O O O O O Hf O O O O O O O Hf Hf Hf Hf O O O O O Hf O O Hf Hf O O Hf Hf O O Hf Hf O Hf Hf O O La La Ba O La O O O La O O La Ba O O O O O La", "tags": "0001110111010010110000111011001110100011000101001010110000100111100011111221121121211121112222111222211222222112111211222111222222121121121112211111111111111111111", "positions_angstrom": [[0.65, 7.372, 8.885], [7.923, 1.244, 9.114], [8.606, 9.774, 6.101], [2.255, 3.261, 12.127], [2.643, 0.696, 11.437], [7.831, 6.723, 10.291], [7.054, 9.508, 6.544], [6.638, 6.981, 11.316], [8.084, 2.826, 9.48], [6.174, 7.051, 12.927], [3.577, 5.791, 7.476], [2.834, 1.089, 15.493], [9.646, 9.429, 8.409], [1.666, 3.479, 5.549], [8.942, 7.957, 10.392], [0.365, 2.667, 7.647], [2.195, 8.263, 13.449], [2.562, 7.146, 10.962], [6.63, 6.561, 7.279], [2.725, 1.775, 7.171], [2.504, 6.864, 6.877], [7.392, 6.573, 8.724], [3.142, 1.928, 12.377], [9.425, 3.162, 10.322], [6.426, 4.405, 14.816], [6.426, 0.661, 8.851], [5.636, 0.618, 10.233], [9.934, 4.492, 11.057], [10.016, 9.482, 6.841], [9.395, 3.806, 5.776], [6.731, 3.077, 10.386], [8.693, 5.496, 10.87], [3.026, 2.19, 16.687], [0.58, 0.2, 6.658], [7.061, 1.26, 12.336], [1.262, 1.297, 7.66], [8.175, 3.65, 8.089], [7.003, 2.709, 5.85], [0.046, 1.088, 11.562], [4.435, 3.877, 18.44], [0.353, 3.848, 6.5], [1.536, 0.612, 9.089], [5.041, 6.431, 7.568], [4.68, 2.291, 11.986], [3.737, 4.37, 6.73], [2.936, 7.157, 12.622], [5.783, 1.675, 6.159], [3.136, 2.977, 6.165], [10.458, 4.348, 12.59], [4.432, 2.27, 5.432], [3.102, 1.639, 13.949], [7.929, 3.869, 6.503], [1.875, 6.172, 9.936], [1.194, 0.43, 10.722], [6.676, 9.743, 8.117], [6.801, 7.912, 6.374], [5.627, 1.62, 7.794], [6.175, 0.134, 5.718], [5.078, 3.528, 14.644], [0.434, 5.36, 7.117], [0.163, 8.031, 6.424], [10.212, 8.593, 9.637], [0.69, 9.297, 10.665], [7.687, 3.39, 14.667], [4.545, 7.145, 12.792], [0.928, 6.899, 7.33], [2.892, 5.455, 8.908], [7.207, 5.324, 6.392], [6.046, 1.842, 11.263], [1.557, 4.311, 13.155], [0.738, 5.151, 10.313], [2.355, 5.694, 13.034], [10.152, 2.697, 18.989], [1.384, 0.15, 22.555], [10.128, 8.255, 24.565], [8.294, 9.208, 18.891], [6.591, 7.926, 19.356], [3.131, 1.566, 23.038], [1.708, 8.847, 19.552], [3.134, 1.08, 20.827], [6.632, 0.197, 24.51], [1.392, 0.365, 15.467], [10.129, 6.815, 23.041], [6.631, 6.574, 20.929], [3.138, 3.878, 20.611], [8.401, 5.209, 20.316], [4.879, 7.93, 22.751], [4.677, 9.048, 19.351], [1.234, 0.027, 20.474], [8.492, 1.362, 18.907], [4.88, 9.403, 24.14], [8.391, 5.401, 22.556], [3.13, 0.197, 24.511], [8.377, 7.927, 22.754], [3.012, 2.476, 19.049], [4.975, 6.53, 18.893], [2.9, 6.644, 16.826], [6.626, 8.256, 24.568], [4.88, 2.681, 22.748], [6.632, 5.446, 24.51], [4.88, 4.152, 24.139], [1.395, 5.15, 20.38], [6.26, 8.542, 17.303], [10.133, 5.446, 24.515], [3.13, 5.448, 24.513], [3.131, 8.257, 24.566], [8.391, 0.15, 22.556], [1.382, 5.4, 22.556], [10.132, 0.195, 24.513], [10.19, 7.885, 19.205], [10.158, 4.058, 20.593], [8.38, 2.678, 22.753], [1.243, 6.488, 18.871], [10.04, 9.364, 20.622], [1.454, 3.789, 18.7], [1.38, 7.928, 22.754], [6.596, 4.145, 20.221], [3.113, 7.538, 18.716], [3.129, 6.817, 23.04], [6.628, 6.817, 23.041], [1.38, 9.402, 24.141], [6.625, 1.367, 20.901], [3.164, 9.13, 17.364], [6.333, 4.975, 16.334], [4.885, 0.154, 22.555], [10.132, 3.006, 24.562], [8.381, 9.401, 24.14], [6.628, 3.007, 24.564], [1.383, 2.678, 22.751], [1.383, 4.152, 24.14], [8.354, 0.07, 20.457], [3.132, 3.006, 24.565], [6.948, 8.231, 13.655], [4.829, 5.134, 20.352], [6.629, 1.568, 23.04], [10.119, 6.583, 20.881], [10.122, 1.382, 20.89], [8.384, 4.152, 24.14], [5.063, 0.152, 20.532], [4.747, 1.138, 18.744], [4.965, 10.05, 17.369], [10.132, 1.565, 23.039], [4.881, 5.402, 22.554], [1.294, 1.239, 18.892], [1.731, 8.481, 15.761], [8.92, 0.025, 16.99], [7.86, 6.997, 16.163], [6.566, 0.843, 16.76], [3.519, 4.544, 16.309], [3.124, 6.515, 20.782], [8.34, 6.721, 18.909], [6.675, 9.349, 20.799], [6.683, 2.957, 18.187], [6.549, 5.66, 13.738], [8.664, 4.074, 18.589], [9.942, 2.495, 14.779], [8.81, 9.907, 12.525], [1.463, 3.917, 14.689], [4.187, 0.118, 15.54], [8.605, 0.573, 14.739], [9.897, 2.235, 16.919], [10.229, 8.392, 17.14], [6.191, 1.332, 14.547]]}, "structure_after_r2SCAN": {"cell_angstrom": [10.5, 10.5, 30.0], "elements": "O O O O O Si Si O Si Si Si Si O O O O O O Si O O O Si O Si Si O Si Si O O O O O O Si O O O O Si O O O O Si Si Si O O O Si Si Si O O O O O O O Si O O O Si O O Si Si O O Hf O O O Hf Hf O O O O Hf O O Hf O O Hf O Hf O O O Hf O O O O O Hf Hf O O O O O O O Hf O O O O O O O Hf Hf Hf Hf O O O O O Hf O O Hf Hf O O Hf Hf O O Hf Hf O Hf Hf O O La La Ba O La O O O La O O La Ba O O O O O La", "tags": "0001110111010010110000111011001110100011000101001010110000100111100011111221121121211121112222111222211222222112111211222111222222121121121112211111111111111111111", "positions_angstrom": [[0.65, 7.372, 8.885], [7.923, 1.244, 9.114], [8.606, 9.774, 6.101], [2.017, 3.225, 12.092], [2.522, 0.676, 11.467], [7.775, 6.766, 10.302], [7.054, 9.508, 6.544], [6.548, 7.06, 11.269], [8.042, 2.832, 9.488], [6.066, 7.102, 12.89], [3.577, 5.791, 7.476], [2.634, 1.179, 15.402], [9.646, 9.429, 8.409], [1.666, 3.479, 5.549], [8.911, 7.976, 10.386], [0.365, 2.667, 7.647], [1.956, 8.14, 13.468], [2.477, 7.09, 10.998], [6.63, 6.561, 7.279], [2.725, 1.775, 7.171], [2.504, 6.864, 6.877], [7.392, 6.573, 8.724], [3.012, 1.97, 12.316], [9.35, 3.192, 10.356], [6.192, 4.473, 14.742], [6.426, 0.661, 8.851], [5.6, 0.621, 10.206], [9.865, 4.54, 11.053], [10.016, 9.482, 6.841], [9.395, 3.806, 5.776], [6.645, 3.089, 10.306], [8.611, 5.525, 10.87], [2.802, 2.271, 16.599], [0.58, 0.2, 6.658], [6.847, 1.367, 12.353], [1.262, 1.297, 7.66], [8.175, 3.65, 8.089], [7.003, 2.709, 5.85], [-0.124, 1.021, 11.417], [4.085, 3.931, 18.477], [0.353, 3.848, 6.5], [1.536, 0.612, 9.089], [5.041, 6.431, 7.568], [4.472, 2.413, 11.749], [3.737, 4.37, 6.73], [2.834, 7.118, 12.665], [5.783, 1.675, 6.159], [3.136, 2.977, 6.165], [10.373, 4.505, 12.586], [4.432, 2.27, 5.432], [3.11, 1.691, 13.88], [7.929, 3.869, 6.503], [1.849, 6.118, 9.95], [1.115, 0.396, 10.702], [6.676, 9.743, 8.117], [6.801, 7.912, 6.374], [5.627, 1.62, 7.794], [6.175, 0.134, 5.718], [4.878, 3.577, 14.477], [0.434, 5.36, 7.117], [0.163, 8.031, 6.424], [10.198, 8.585, 9.647], [0.726, 9.251, 10.637], [7.486, 3.494, 14.744], [4.44, 7.263, 12.781], [0.928, 6.899, 7.33], [2.892, 5.455, 8.908], [7.207, 5.324, 6.392], [5.897, 1.91, 11.212], [1.444, 4.309, 13.168], [0.661, 5.123, 10.228], [2.409, 5.591, 13.052], [9.792, 2.71, 19.046], [1.004, 0.22, 22.561], [9.749, 8.325, 24.571], [8.005, 9.18, 18.963], [6.233, 7.959, 19.356], [2.752, 1.637, 23.045], [1.332, 8.907, 19.522], [2.77, 1.144, 20.834], [6.253, 0.267, 24.516], [1.171, 0.517, 15.268], [9.75, 6.885, 23.048], [6.247, 6.645, 20.928], [2.764, 3.937, 20.636], [8.025, 5.249, 20.336], [4.5, 8.0, 22.758], [4.328, 9.084, 19.336], [0.886, 0.081, 20.485], [8.138, 1.34, 18.931], [4.501, 9.473, 24.146], [8.012, 5.471, 22.562], [2.751, 0.268, 24.517], [7.998, 7.997, 22.76], [2.646, 2.542, 19.08], [4.606, 6.579, 18.866], [2.506, 6.689, 16.811], [6.247, 8.326, 24.574], [4.501, 2.751, 22.754], [6.252, 5.516, 24.517], [4.501, 4.223, 24.145], [1.018, 5.192, 20.399], [6.009, 8.654, 17.294], [9.754, 5.516, 24.521], [2.751, 5.518, 24.519], [2.752, 8.327, 24.572], [8.012, 0.22, 22.562], [1.003, 5.47, 22.562], [9.753, 0.265, 24.519], [9.85, 7.941, 19.249], [9.784, 4.111, 20.623], [8.002, 2.748, 22.759], [0.874, 6.522, 18.887], [9.713, 9.408, 20.688], [1.07, 3.816, 18.74], [1.0, 7.998, 22.761], [6.213, 4.211, 20.304], [2.737, 7.574, 18.708], [2.75, 6.888, 23.046], [6.249, 6.887, 23.048], [1.002, 9.473, 24.147], [6.245, 1.417, 20.87], [2.83, 9.168, 17.355], [5.904, 5.114, 16.21], [4.506, 0.224, 22.561], [9.753, 3.076, 24.569], [8.002, 9.472, 24.147], [6.25, 3.077, 24.57], [1.004, 2.748, 22.757], [1.004, 4.222, 24.146], [8.009, 0.072, 20.492], [2.754, 3.076, 24.571], [6.867, 8.255, 13.628], [4.451, 5.207, 20.369], [6.25, 1.638, 23.046], [9.729, 6.644, 20.879], [9.768, 1.436, 20.888], [8.005, 4.222, 24.146], [4.693, 0.183, 20.546], [4.365, 1.163, 18.751], [4.629, 10.096, 17.376], [9.753, 1.635, 23.045], [4.502, 5.473, 22.56], [0.959, 1.273, 18.896], [1.402, 8.583, 15.759], [8.469, 0.002, 17.016], [7.636, 6.976, 16.234], [6.21, 0.93, 16.778], [3.368, 4.654, 16.308], [2.758, 6.583, 20.772], [7.958, 6.716, 18.888], [6.309, 9.398, 20.784], [6.306, 2.887, 18.369], [6.411, 5.675, 13.616], [8.274, 4.055, 18.641], [9.74, 2.504, 14.902], [8.597, 9.99, 12.544], [1.297, 3.897, 14.685], [3.905, 0.116, 15.528], [8.334, 0.611, 14.739], [9.573, 2.191, 16.983], [9.887, 8.428, 17.102], [5.925, 1.412, 14.558]]}, "run_times": ["melt and quench of 2 cells with the learned potential PET-MAD, 64 runs (163 atoms): 2,052 to 6,384 s each on 4 vCPUs (AMD EPYC, Intel Xeon).", "r²SCAN relaxation, 128 runs (163 atoms): 150 to 1,364 s each on 16 vCPUs (AMD EPYC, Intel Xeon).", "HSE06 single point, 4 runs (163 atoms): 572 to 714 s each on 16 vCPUs (AMD EPYC)."]}